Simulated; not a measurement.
{"material": "amorphous Si₀.₇Sn₀.₃O₂ on GaN", "family": "amorphous insulators on GaN and silicon carbide", "design": {"channel": "GaN", "host": "Si", "guest": "Sn", "share": 0.3, "nitrogen": 0}, "what": "one cell of amorphous Si₀.₇Sn₀.₃O₂", "formula": "Sn11O74Si26", "method": "Quenched from the melt with the learned potential PET-MAD, which also gave the vibrations, and relaxed with its cell in r²SCAN (our DFT code). The gap with vibrations is from one snapshot, so its difference from the gap at rest is noisy. A gap is at Γ. It passes over one filled level for every 20 anions, and up to as many empty ones that are spread over fewer than ten atoms. The optical permittivity is from r²SCAN in VASP.", "check_against_measurements": {"summary": "Barriers for holes were compared with 18 photoemission values from three groups, mostly of simple oxides on GaN. A change of insulator within one group's values was 0.63 eV off, against 1.03 eV for predicting no change, but among the metal oxides alone it was hardly better than predicting no change. Barriers for electrons failed the same check (1.6 eV off, no better than no change), and oxynitrides, the interface's own dipole and the other properties are unchecked.", "properties": {"barrier for holes": {"bar": "missed, with an error in a change of 0.63 eV, where 0.5 was allowed and predicting no change gives 1.03", "least_change_taken_as_resolved": "0.65 eV"}}, "failed": {"barrier for electrons": "an error in a change of 1.63 eV, against a bar of 0.50 and 1.60 for predicting no change"}}, "known_limit": "Against 12 measured cases on GaN and SiC, ten of this method's conduction edges were within about 0.8 eV, as often high as low. MgO's was about 3 eV too low, and that of an oxide of Al and Ti 1.5 eV too high. So a change in the barrier for electrons between insulators was no better than predicting none.", "caveats": ["By our own rule, a cell is partly crystallised if its cations' strongest Bragg peak is over half a perfect crystal's. Glassy ones have 0.15 to 0.4 of it, and some lie between.", "The hybrid's gaps of these glasses can miss those of real films by about 2 eV either way. Silica's is 9.9 eV against a measured 8.9 (Afanas'ev and Stesmans, 2000), and MgO's barriers on GaN are 2.3 eV for holes and 0.1 for electrons, against a measured 1.2 and 2.8 (Supardan and colleagues, 2019)."], "quench_ps": 14.1, "partly_crystallised": false, "density_g_cm3": 3.253, "optical_permittivity_zz": 2.483, "gap_ev": {"r2scan": 3.3, "hse06": 4.413, "dielectric_dependent_pbe0": 6.734, "dielectric_dependent_pbe0_with_vibrations": 6.362}, "cations": {"Si": {"anions_around": 4.0, "median_bond_angstrom": 1.619}, "Sn": {"anions_around": 5.091, "median_bond_angstrom": 1.999}}, "largest_force_left_ev_angstrom": 0.101, "structure_from_learned_potential": {"lattice_angstrom": [[11.869, 0.0, 0.0], [0.0, 11.869, 0.0], [0.0, 0.0, 11.869]], "sites_fractional": [["O", 0.1979, 0.9826, 0.0355], ["O", 0.3779, 0.8532, 0.0606], ["O", 0.675, 0.1048, 0.1157], ["Si", 0.2861, 0.0751, 0.4369], ["O", 0.9267, 0.3994, 0.7807], ["Sn", 0.408, 0.6726, 0.5868], ["Si", 0.9304, 0.1147, 0.9481], ["O", 0.9391, 0.6437, 0.114], ["O", 0.0276, 0.8443, 0.0877], ["O", 0.8179, 0.5778, 0.7025], ["O", 0.9507, 0.4089, 0.1066], ["O", 0.9212, 0.2353, 0.5886], ["O", 0.4218, 0.1182, 0.7002], ["O", 0.8884, 0.4797, 0.2886], ["O", 0.09, 0.9977, 0.2361], ["Sn", 0.86, 0.5217, 0.0053], ["Si", 0.4783, 0.1422, 0.579], ["Sn", 0.3234, 0.5402, 0.0548], ["O", 0.8239, 0.0314, 0.5614], ["Sn", 0.4542, 0.5041, 0.3977], ["O", 0.0058, 0.5351, 0.9287], ["Si", 0.2508, 0.8238, 0.7524], ["Si", 0.4789, 0.0566, 0.8109], ["Si", 0.061, 0.6833, 0.6862], ["O", 0.8178, 0.8208, 0.1746], ["O", 0.2459, 0.1713, 0.3521], ["O", 0.2466, 0.2279, 0.949], ["O", 0.4236, 0.8228, 0.2817], ["Si", 0.2992, 0.9196, 0.9692], ["O", 0.3203, 0.6119, 0.9026], ["O", 0.7685, 0.8429, 0.7109], ["O", 0.5644, 0.403, 0.3443], ["Si", 0.425, 0.652, 0.8249], ["O", 0.4659, 0.6008, 0.1135], ["O", 0.2129, 0.0959, 0.5479], ["O", 0.3808, 0.2473, 0.1152], ["Sn", 0.8808, 0.859, 0.8229], ["O", 0.5916, 0.8151, 0.1381], ["Si", 0.1595, 0.0605, 0.6646], ["O", 0.4158, 0.0779, 0.4764], ["O", 0.0253, 0.0456, 0.648], ["Si", 0.4677, 0.8713, 0.1617], ["O", 0.7704, 0.65, 0.5002], ["O", 0.0831, 0.556, 0.7279], ["O", 0.998, 0.0958, 0.4301], ["Sn", 0.0886, 0.1524, 0.2984], ["Si", 0.3281, 0.8316, 0.3797], ["Si", 0.6066, 0.0586, 0.2252], ["Si", 0.736, 0.2218, 0.084], ["O", 0.2285, 0.4082, 0.079], ["O", 0.1866, 0.1601, 0.7524], ["O", 0.464, 0.4353, 0.9618], ["Sn", 0.6862, 0.9621, 0.6278], ["O", 0.982, 0.0547, 0.0577], ["Si", 0.0414, 0.4639, 0.8173], ["Si", 0.8375, 0.338, 0.5601], ["O", 0.1903, 0.7313, 0.6689], ["O", 0.7461, 0.4737, 0.8825], ["O", 0.2399, 0.7323, 0.3474], ["O", 0.9791, 0.67, 0.5768], ["O", 0.8968, 0.4609, 0.5361], ["O", 0.489, 0.0061, 0.1774], ["O", 0.5769, 0.9758, 0.7629], ["O", 0.7661, 0.3032, 0.4497], ["Si", 0.1473, 0.2369, 0.8555], ["Si", 0.0791, 0.9717, 0.1058], ["O", 0.7233, 0.5673, 0.0854], ["O", 0.1384, 0.3705, 0.8276], ["O", 0.8278, 0.1973, 0.9869], ["O", 0.0249, 0.1954, 0.8951], ["O", 0.6801, 0.9573, 0.281], ["Sn", 0.6106, 0.2646, 0.4284], ["O", 0.8537, 0.7704, 0.9612], ["Si", 0.2315, 0.611, 0.2896], ["Sn", 0.0286, 0.5355, 0.2076], ["O", 0.6098, 0.1036, 0.565], ["O", 0.6429, 0.313, 0.0438], ["O", 0.5293, 0.1577, 0.8888], ["O", 0.2232, 0.9451, 0.7025], ["O", 0.5463, 0.6372, 0.4762], ["O", 0.1508, 0.2118, 0.1489], ["O", 0.2674, 0.9514, 0.381], ["Sn", 0.4899, 0.2729, 0.9957], ["O", 0.6783, 0.7396, 0.3281], ["O", 0.7491, 0.3662, 0.6668], ["Si", 0.9396, 0.1011, 0.5515], ["O", 0.8882, 0.0185, 0.8619], ["Si", 0.867, 0.59, 0.5732], ["O", 0.3384, 0.5456, 0.505], ["O", 0.488, 0.2755, 0.5414], ["O", 0.2338, 0.8301, 0.8873], ["O", 0.1219, 0.5473, 0.3415], ["O", 0.1921, 0.6163, 0.1529], ["Si", 0.8027, 0.4531, 0.7583], ["Si", 0.8964, 0.3549, 0.233], ["Sn", 0.5827, 0.554, 0.0043], ["Si", 0.2482, 0.2708, 0.0814], ["O", 0.5836, 0.1599, 0.3085], ["Si", 0.661, 0.7215, 0.4618], ["O", 0.3436, 0.5342, 0.2785], ["O", 0.3812, 0.9947, 0.8882], ["O", 0.3754, 0.8104, 0.506], ["O", 0.9934, 0.2884, 0.2954], ["O", 0.4521, 0.5768, 0.7136], ["O", 0.6319, 0.8352, 0.528], ["Si", 0.9099, 0.7772, 0.0852], ["O", 0.7914, 0.278, 0.1963], ["O", 0.3825, 0.7697, 0.7465], ["Si", 0.6941, 0.8311, 0.2296], ["O", 0.5417, 0.6697, 0.8917], ["O", 0.0128, 0.7733, 0.7756]]}, "structure_after_r2scan": {"lattice_angstrom": [[11.839, 0.399, 0.087], [0.399, 11.585, -0.128], [0.087, -0.128, 12.001]], "sites_fractional": [["O", 0.2006, 0.9678, 0.0361], ["O", 0.395, 0.8481, 0.0589], ["O", 0.6003, 0.197, 0.1266], ["Si", 0.258, 0.0962, 0.4719], ["O", 0.9266, 0.4039, 0.7698], ["Sn", 0.4743, 0.6961, 0.5725], ["Si", 0.9058, 0.0983, 0.9608], ["O", 0.9704, 0.6233, 0.1331], ["O", 0.044, 0.8342, 0.1094], ["O", 0.8253, 0.592, 0.6912], ["O", 0.944, 0.3932, 0.0894], ["O", 0.8982, 0.2256, 0.5975], ["O", 0.4227, 0.1196, 0.7174], ["O", 0.9343, 0.4384, 0.2927], ["O", 0.1078, 0.0154, 0.2313], ["Sn", 0.8791, 0.5397, 0.0098], ["Si", 0.4749, 0.1369, 0.5941], ["Sn", 0.3159, 0.5268, 0.9941], ["O", 0.816, 0.0131, 0.5853], ["Sn", 0.4673, 0.5322, 0.3735], ["O", 0.017, 0.5302, 0.9202], ["Si", 0.2652, 0.8072, 0.7469], ["Si", 0.4768, 0.0599, 0.8294], ["Si", 0.0815, 0.6616, 0.6857], ["O", 0.8306, 0.8114, 0.1775], ["O", 0.2002, 0.1898, 0.3897], ["O", 0.1709, 0.2105, 0.0065], ["O", 0.4194, 0.8703, 0.285], ["Si", 0.3081, 0.9082, 0.9684], ["O", 0.35, 0.6012, 0.8517], ["O", 0.769, 0.8198, 0.7296], ["O", 0.5389, 0.3864, 0.3283], ["Si", 0.4635, 0.6525, 0.8047], ["O", 0.4721, 0.4827, 0.0604], ["O", 0.1955, 0.1209, 0.5912], ["O", 0.3504, 0.2633, 0.1252], ["Sn", 0.8849, 0.8317, 0.8355], ["O", 0.5976, 0.8161, 0.1581], ["Si", 0.1477, 0.0468, 0.6891], ["O", 0.389, 0.1115, 0.4941], ["O", 0.0155, 0.0332, 0.6629], ["Si", 0.4713, 0.8852, 0.1625], ["O", 0.8033, 0.6644, 0.4819], ["O", 0.1041, 0.5297, 0.725], ["O", 0.9819, 0.0794, 0.4452], ["Sn", 0.0593, 0.1532, 0.3193], ["Si", 0.3192, 0.8521, 0.3758], ["Si", 0.5895, 0.0887, 0.2115], ["Si", 0.7059, 0.2612, 0.0729], ["O", 0.1907, 0.4345, 0.0727], ["O", 0.1641, 0.1073, 0.8095], ["O", 0.3496, 0.3742, 0.9149], ["Sn", 0.6818, 0.9456, 0.6546], ["O", 0.9822, 0.0425, 0.0571], ["Si", 0.0455, 0.4482, 0.8114], ["Si", 0.8224, 0.3392, 0.5627], ["O", 0.2069, 0.7086, 0.6741], ["O", 0.7575, 0.5034, 0.8797], ["O", 0.2368, 0.7705, 0.3053], ["O", 0.0028, 0.6502, 0.5754], ["O", 0.8945, 0.4515, 0.5316], ["O", 0.4881, 0.0229, 0.1562], ["O", 0.5837, 0.9731, 0.7913], ["O", 0.7479, 0.3088, 0.4556], ["Si", 0.1103, 0.2121, 0.8869], ["Si", 0.086, 0.9662, 0.11], ["O", 0.7343, 0.5746, 0.0898], ["O", 0.1265, 0.3349, 0.8311], ["O", 0.7941, 0.1697, 0.0131], ["O", 0.9762, 0.1934, 0.8994], ["O", 0.7017, 0.999, 0.2114], ["Sn", 0.5947, 0.2681, 0.4311], ["O", 0.8848, 0.7396, 0.9765], ["Si", 0.2605, 0.651, 0.2324], ["Sn", 0.0686, 0.4762, 0.1997], ["O", 0.588, 0.0549, 0.5679], ["O", 0.6347, 0.3462, 0.9869], ["O", 0.5169, 0.158, 0.9143], ["O", 0.2246, 0.9262, 0.6912], ["O", 0.5873, 0.6406, 0.4289], ["O", 0.1328, 0.2989, 0.2118], ["O", 0.2464, 0.9683, 0.4171], ["Sn", 0.4632, 0.2918, 0.0053], ["O", 0.7013, 0.8191, 0.352], ["O", 0.7405, 0.3862, 0.6702], ["Si", 0.9259, 0.0862, 0.5689], ["O", 0.87, 0.9947, 0.8793], ["Si", 0.8833, 0.5892, 0.5658], ["O", 0.3944, 0.5598, 0.5157], ["O", 0.511, 0.269, 0.5716], ["O", 0.2531, 0.8175, 0.8817], ["O", 0.1719, 0.5641, 0.2843], ["O", 0.2526, 0.6543, 0.0964], ["Si", 0.8046, 0.4715, 0.7528], ["Si", 0.8865, 0.3428, 0.2077], ["Sn", 0.6149, 0.5307, 0.9916], ["Si", 0.2178, 0.2936, 0.1024], ["O", 0.5708, 0.1368, 0.3356], ["Si", 0.6851, 0.7325, 0.452], ["O", 0.3922, 0.605, 0.2511], ["O", 0.3787, 0.9927, 0.8934], ["O", 0.3773, 0.8027, 0.487], ["O", 0.9224, 0.2137, 0.2447], ["O", 0.5359, 0.6009, 0.6976], ["O", 0.6215, 0.8022, 0.56], ["Si", 0.9364, 0.7592, 0.1037], ["O", 0.7545, 0.3377, 0.1731], ["O", 0.4051, 0.7714, 0.7313], ["Si", 0.7081, 0.8592, 0.2238], ["O", 0.5502, 0.6632, 0.9073], ["O", 0.0228, 0.7543, 0.776]]}, "run_times": ["r²SCAN and HSE06 on the channel's crystal in our DFT code (4 atoms): 11 s on 16 vCPUs (Intel Xeon).", "melt, quench and vibrations of the glass with PET-MAD, 6 runs (111 atoms): 986 to 2,793 s each on 4 vCPUs (AMD EPYC, Intel Xeon).", "r²SCAN relaxation of the glass in our DFT code, 6 runs (111 atoms): 178 to 680 s each on 16 vCPUs (AMD EPYC, Intel Xeon).", "levels of the glass in our DFT code, once with HSE06 and twice with dielectric-dependent PBE0, 6 runs (111 atoms): 250 to 629 s each on 16 vCPUs (AMD EPYC, Intel Xeon).", "melt and quench of the insulator on the channel with PET-MAD, 10 runs (297 atoms): 581 to 1,803 s each on 16 vCPUs (AMD EPYC, Intel Xeon).", "r²SCAN relaxation of the stack in our DFT code, 10 runs (387 atoms): 450 to 1,264 s each on 16 vCPUs (AMD EPYC, Intel Xeon)."]}